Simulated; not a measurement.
{"formula": "Rb3CoF6", "space_group": "P-1", "property": "magnetic ground state among collinear orders", "method": {"name": "r²SCAN+U (U = 2.3 eV on Co)", "program": "dft", "known_error": "On oxides and halides with a U in our tests, it told rightly whether a magnet has a net moment or is an antiferromagnet in 158 of 184, missed measured ordered moments by 0.3 μB on average, and gave an order to 10 of 11 that really have none. Its competing phases and elements may have used any of our builds. Put on one zero, their energies agreed within 0.13 meV per atom in nine of ten, but about one magnetic run in fifty ended in another state."}, "notes": ["The moments are spins alone, and a site's is that within a sphere whose radius is about 0.4 of its atom's shortest bond.", "A label such as F1 counts that element's sites, in the structure's order.", "In our tests on five chlorides and bromides, the gap in r²SCAN with a U was up to 1.5 eV too narrow. We have tested no fluoride, whose gap may be several eV too narrow."], "caution": "Some of these results are doubtful; see the notes after them.", "values": {"magnetic_order": "antiferromagnetic", "kind_of_order_is_decided_in_this_method": false, "net_moment_μB_per_formula_unit": 0.0, "site_moments_μB": {"Co": [3.15, -3.15], "F1": [0.12, -0.12], "F2": [0.09, -0.09], "F3": [0.1, -0.1]}, "list_of_orders": [{"order": "the ground state's order (spins opposed in all of the Co–Co pairs at 6.13 Å, none at 6.24 Å, none at 6.48 Å and all at 6.52 Å)", "energy_meV_per_magnetic_atom": -0.4}, {"order": "spins opposed in none of the Co–Co pairs at 6.13 Å, none at 6.24 Å, all at 6.48 Å and all at 6.52 Å", "energy_meV_per_magnetic_atom": -0.4}, {"order": "spins opposed in all of the Co–Co pairs at 6.13 Å, none at 6.24 Å, all at 6.48 Å and none at 6.52 Å", "energy_meV_per_magnetic_atom": -0.1}, {"order": "spins opposed in all of the Co–Co pairs at 6.13 Å, all at 6.24 Å, half at 6.48 Å and all at 6.52 Å", "energy_meV_per_magnetic_atom": -0.1}, {"order": "parallel spins", "energy_meV_per_magnetic_atom": 0}]}, "structure": {"cell": {"a": 6.128, "b": 6.237, "c": 6.475, "alpha": 61.3, "beta": 62.27, "gamma": 61.78}, "sites": [["Rb", "1a", 0, 0, 0], ["Rb", "2i", 0.255, 0.2381, 0.2652], ["Co", "1h", 0.5, 0.5, 0.5], ["F", "2i", 0.2257, 0.3588, 0.6507], ["F", "2i", 0.2808, 0.7593, 0.6641], ["F", "2i", 0.3793, 0.7335, 0.2168]], "relaxed_in": "r²SCAN+U (U = 2.3 eV on Co)", "starting_structure": "a calculated one from the Open Quantum Materials Database"}, "ground_state": {"method": "r²SCAN+U", "program": "dft", "energy_above_hull_meV_per_atom": 0}, "notes_on_the_results": {"notes": ["By their coarse meshes of k-points, the list's energies can be several meV off.", "The lowest orders that were compared lie within 1 meV per magnetic atom of each other, so in this method the crystal would order only below about 10 K, if at all, unless other pairs of spins couple more strongly.", "The magnetic order is undecided, since the lowest states are too close to rank with confidence. One of them has a net moment of 4.0 μB per formula unit, and the values are for another. Spins are opposed in all of the Co–Co pairs at 6.13 Å and in none at 6.24 Å. The spins form alternating (100) layers, 5.1 Å apart. With its spins parallel, the net moment is 4.00 μB per formula unit, which counts the spin outside the spheres too.", "This is the lowest state found from 11 collinear starts. The list's distances and energies, per Co, are from rougher runs with fewer k-points, on one structure close to the final one. With the two compared states relaxed and with the full k-points, this state lies 0.4 meV per Co below parallel spins. The gap depends on the order: in r²SCAN+U and on the same k-points, another state, with a net moment of 4.0 μB per formula unit, has a gap that is 0.06 eV narrower. The list leaves out further states, from 0.0 up.", "The electrons with a U may settle in several states, and this is the lowest that a search found in this cell."]}}